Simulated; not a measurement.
{"formula": "Ti4V2Ge3C3", "space_group": "C2/c", "property": "Bader charges", "method": {"name": "r²SCAN, with Bader's analysis of the density", "program": "our DFT code", "known_error": "In our tests on over 100 crystals, our DFT code's and VASP's mean charges of an element differed by 0.01 e in the median, and by about 0.3 e at most, in perchlorates, where our DFT code's match a calculation with all the electrons."}, "notes": ["A Bader charge is not an oxidation state: in a salt it's usually smaller, and in an alloy it also counts how the atoms share the space.", "Our own script averages the atoms' charges, and gives any maximum of the density on a bond between two like atoms of a non-metal or metalloid to those atoms.", "Electrons between the atoms, as in an electride, count as an atom's unless the density has a maximum there."], "values": {"mean_charges_e": {"Ti": 1.53, "V": 1.27, "Ge": -0.95, "C": -1.93}, "mean_basin_volumes_Å3": {"Ti": 9.2, "V": 9.3, "Ge": 20.2, "C": 12.2}}, "structure": {"cell": {"a": 9.112, "b": 5.259, "c": 13.071, "beta": 103.47}, "sites": [["Ti", "8f", 0.1143, 0.081, 0.0927], ["Ti", "8f", 0.2178, 0.0846, 0.4074], ["V", "8f", 0.057, 0.4149, 0.916], ["Ge", "4e", 0, 0.8923, 0.25], ["Ge", "8f", 0.1543, 0.4302, 0.2494], ["C", "4c", 0.25, 0.25, 0], ["C", "8f", 0.0821, 0.2537, 0.5]], "relaxed_in": "r²SCAN", "starting_structure": "a calculated one from the Open Quantum Materials Database"}, "ground_state": {"method": "r²SCAN", "program": "our DFT code", "energy_above_hull_meV_per_atom": 5, "magnetic_order": "none"}, "run_times": {"this_property": ["Our DFT code, r²SCAN single point with Bader charges (24 atoms, 300 k-points): 64 s on 16 vCPUs (Intel Xeon)."]}}